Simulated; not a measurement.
{"formula": "SrPd12", "space_group": "I4/mmm", "property": "orbital make-up of the electronic states", "method": {"name": "r²SCAN, with Löwdin's projections of the states", "program": "our DFT code", "known_error": "In our tests on 61 crystals, our DFT code and VASP agreed within 0.05 eV on a centre and 1 point on a share nine times in ten, but another choice of orbitals often changes a share by 10 to 60% of itself, and typically moves a centre by 0.1 eV, or by 0.3 for an early metal's d and 0.7 for a metal's p."}, "notes": ["Our DFT code projects the states on free atoms' orbitals, made orthogonal by Löwdin's method, and our own script averages over energy, so counts and shares are approximate.", "A shell's centre is the mean energy of the middle 80% of its filled states, over all its element's atoms, and its marks are the means around their 10% and 90% points. Its count includes its share of the bonds, so a formally empty shell has one too.", "Energies are from the Fermi level, and states are counted down to −12 eV. A shell may have gaps between its marks, so its centre is a mean and needn't be a level. Weight in a distant band can pull a mark far out, and the centre too.", "Densities of states are of both spins, and are converged to about 5%, except beside narrow peaks and in dips. Those at the Fermi level are averaged over about 0.1 eV, so beside a steep edge they take in its tail.", "The rest of the states lies in shells that aren't named, such as most elements' outer s, or in no orbital, as between the atoms. Most metals' empty p shells aren't projected on, so their neighbours' counts and shares take in part of that weight.", "The empty d shell of Sr is projected on for the shares, and not for the counts.", "The d shell of Sr is wide enough to take in part of the neighbours' states, so its weight at the Fermi level can be too high."], "caution": "The crystal's structure or ground state is in some doubt; see the notes after the results.", "structure": {"cell": {"a": 9.097, "c": 5.232}, "sites": [["Sr", "2a", 0, 0, 0], ["Pd", "8f", 0.25, 0.25, 0.25], ["Pd", "8i", 0.3544, 0, 0], ["Pd", "8j", 0.2769, 0.5, 0]], "relaxed_in": "r²SCAN", "starting_structure": "a calculated one from the Alexandria database"}, "values": {"filled_shells": {"Pd 4d": {"electrons_per_atom": 9.3, "centre_eV": -2.38, "lower_mark_eV": -4.4, "upper_mark_eV": -0.5}}, "states_at_the_fermi_level_per_eV_per_atom": 1.47, "mean_states_per_eV_per_atom_in_ranges_from_the_fermi_level": {"−1.5 to 0 eV": 1.95, "−0.3 to 0 eV": 1.68, "0 to 0.3 eV": 0.89, "0 to 1.5 eV": 0.41}, "shares_at_the_fermi_level_percent": {"Pd 4d": 94, "Sr 4d": 1, "the rest": 5}, "states_at_the_fermi_level_per_eV_per_atom_of_its_element": {"Sr 4d": 0.15, "Pd 4d": 1.5}}, "ground_state": {"method": "r²SCAN", "program": "our DFT code", "energy_above_hull_meV_per_atom": 42, "magnetic_order": "none", "kind_of_order_is_decided_in_this_method": false}, "notes_on_the_results": {"notes": ["Within 1.5 eV of the Fermi level the density of states, per eV and atom and averaged over about 0.1 eV, is highest (2.59) at −0.55 eV. Within 1.5 eV of the Fermi level it is lowest (0.21) at +1.05 eV.", "The remaining notes are on the crystal's structure and ground state.", "The magnetic order is undecided, since the lowest states are too close to rank with confidence."]}, "run_times": {"this_property": ["Our DFT code, r²SCAN single point with density of states, 2 runs (13 atoms, 8×8×8 k-mesh, 15×15×15 k-mesh for the density of states): 65 to 78 s each on 16 vCPUs (Intel Xeon).", "Of these, the runs added for the analysis of the shells (methods run: r²SCAN) used 17 vCPU-minutes.", "Of these, the runs added for the analysis of the Fermi level (methods run: r²SCAN) used 21 vCPU-minutes.", "A calculation may also rest on runs that weren't added for it."]}}